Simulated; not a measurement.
{"formula": "Sr2P2S6", "space_group": "P2_1/c", "property": "point defect", "of": {"defect": "N on S's site", "site": ["S", "4e", 0.0894, 0.2025, 0.9415]}, "method": {"name": "r²SCAN supercell at one k-point, searched from several starting structures in PBEsol, corrected for its size, and set against HSE06's band edges", "program": "VASP 6.6.1, with our DFT code for the band edges and the permittivity, and pydefect 0.10.1 for the correction", "known_error": "Twenty-four acceptors' levels were 0.26 eV from measured ones on average, and mostly too deep; formation energies were 0.5 eV off for Schottky and Frenkel pairs, nearly all in halides, and a like calculation of neutral oxygen vacancies was 0.8 eV off."}, "notes": ["Charges from +1 to −1 were calculated, in a supercell of 60 atoms whose images lie 10.2 Å apart. There, at one mean-value k-point, away from Γ, VASP relaxed twelve defect structures with PBEsol, and then, with r²SCAN, the best at each charge that the defect held. A relaxation stops, often at its first step in the second functional, once it is predicted to gain under 4 meV more in the first or 8 meV in the second, and that gain is counted. One that runs out of steps may have up to 50 meV left. The size correction (after Kumagai and Oba) uses a static permittivity of 7.9 to 8.9 by axis. Of three sites it is on the one that is lowest at a charge of −1, by 0.08 and 0.12 eV in PBEsol. Its other charges were started only there, and on another site its levels may differ.", "The remaining notes are on the crystal's structure and ground state.", "The gap in r²SCAN is typically 20 to 30% too narrow, by our tests."], "caution": "Some of these results are doubtful; see the notes after them.", "values": {"host_band_gap_eV": 4.27, "stable_charges": [1, 0, -1], "transition_levels": [{"charges": "+1/0", "above_valence_band_eV": 0.65, "below_conduction_band_eV": 3.62}, {"charges": "0/-1", "above_valence_band_eV": 1.27, "below_conduction_band_eV": 3.0}], "formation_energy_with_fermi_level_at_valence_band_top_eV": {"+1": 1.87, "0": 2.52, "-1": 3.79}, "formation_energy_with_fermi_level_in_mid_gap_eV": 1.65, "growth_for_these_energies": {"favours_the_defect": "most", "chemical_potentials_from_elements_at_0_K_eV": {"N": -1.03, "S": -0.85}, "in_equilibrium_with": ["N₂ gas at 1000 K and 1 bar", "elemental P", "solid SrS from the Materials Project"]}, "unpaired_electrons": {"+1": 0, "0": 1, "-1": 0}, "capture_of_a_carrier": {"charge_before": 0, "captures": "electron", "zero_phonon_line_eV": 3.0, "relaxation_energy_eV": 0.98, "mean_phonon_energy_meV": 47, "huang_rhys_factor": null, "classical_barrier_to_nonradiative_capture_eV": 1.05, "emission_peak_if_radiative_eV": 2.03, "emission_width_at_300_K_eV": 0.6}}, "structure": {"cell": {"a": 6.717, "b": 7.632, "c": 11.436, "beta": 124.27}, "sites": [["Sr", "4e", 0.2092, 0.1132, 0.2493], ["P", "4e", 0.1285, 0.6071, 0.0655], ["S", "4e", 0.0894, 0.2025, 0.9415], ["S", "4e", 0.2794, 0.688, 0.9633], ["S", "4e", 0.3602, 0.5037, 0.2589]], "relaxed_in": "r²SCAN", "starting_structure": "a calculated one from the Materials Project"}, "ground_state": {"method": "r²SCAN", "program": "our DFT code", "energy_above_hull_meV_per_atom": 0, "magnetic_order": "none"}, "notes_on_the_results": {"notes": ["Aligned by the mean electrostatic potential, HSE06's valence-band top lies 0.44 eV below r²SCAN's, and its conduction-band bottom 0.26 eV above r²SCAN's, whose gap is 3.57 eV with the supercell's settings. Unless it is said below, a deep level stays put while those edges move, so its depth changes by that edge's shift.", "At a charge of −1, it has 1 P at 1.57 Å, where S had 1 P at 2.03 Å, and lies 0.3 Å off the site. At a charge of 0, with one unpaired electron and 69% of the atoms' spin on one N, it has 1 P at 1.60 Å, where S had 1 P at 2.03 Å, and lies 0.7 Å off the site. At a charge of +1, it has 1 P at 1.64 Å and 1 S at 1.87 Å, where S had 1 P at 2.03 Å, and lies 1.2 Å off the site.", "At a charge of 0 the defect can capture an electron from the conduction-band bottom, which frees 3.00 eV. The atoms then move, by 6.5 amu^½ Å in mass-weighted distance, and give 0.98 eV to phonons, so the emission peaks at 2.03 eV. Of that relaxation, 0.21 eV is the correction for the cell's size, mostly for the ions' polarisation beyond it. The motion and its forces are only those within the cell. By the forces that set off that motion, the phonons' mean energy is 47 meV, and so the Huang–Rhys factor is 21. That makes the band 0.51 eV wide at half its height in the cold, and 0.60 eV at 300 K. The two states' parabolas cross 1.0 eV up, which is the classical barrier to capture without light. Any error in HSE06's gap passes into these energies. Stiff modes rule the phonons' mean energy, and far softer ones the atoms' motion, so that Huang–Rhys factor can't be trusted. The electron is taken from its band's edge, though by this method it first traps itself in this crystal, by 0.61 eV, which would lower the zero-phonon line by as much. In our tests in GaN, this method's emission peaks were 0.15 to 0.9 eV too low.", "N₂ is taken as no richer than at 1000 K and 1 bar, and all else is at 0 K. With the Fermi level less than 0.48 eV below the conduction-band bottom its energy is below zero, so it would form until it had pushed the Fermi level back.", "Only the nearest neighbours are listed, so longer bonds may be left out. HSE06 often makes so wide a gap too narrow, by a few tenths of an eV or, in the widest, by over 2 eV, so levels may lie further from one edge or both than is given, and one just inside the true gap may be missed. The edges' error also passes into the formation energies of charged states, and of those with a shallow or localised carrier."]}, "run_times": {"this_property": ["Our DFT code, r²SCAN single point (20 atoms, 24 k-points): 18 s on 4 vCPUs (Intel Xeon Platinum 8259CL).", "Our DFT code, HSE06 single point with band energies (20 atoms, 12 k-points, bands at 1 k-point): 78 s on 16 vCPUs (AMD EPYC).", "Our DFT code, r²SCAN single point with band energies (20 atoms, 36 k-points, bands at 4 k-points): 17 s on 4 vCPUs (AMD EPYC).", "Our DFT code, r²SCAN DFPT Γ-point phonons, permittivity and Born charges with their ground state (20 atoms, 24 k-points, further k-points of its own for the field's response): 48 s on 16 vCPUs (AMD EPYC).", "pydefect, finite-size charge corrections, 13 runs: 2 to 3 s each on 4 vCPUs (AMD EPYC), summing to 37 s.", "Its runs, timed or not, include those on the perfect crystal, and any on an element, but not those behind its hull of competing phases."]}}